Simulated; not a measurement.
{"formula": "Ag2AsPSe4", "space_group": "P1", "property": "Seebeck coefficient against doping and temperature", "of": {"carriers": "electrons"}, "method": {"name": "Boltzmann equation at a constant relaxation time, on HSE06's bands with spin–orbit coupling, as our own script fitted them to its levels and r²SCAN's", "program": "The DFT code and BoltzTraP2 26.3.1", "known_error": "In our only tests with gaps over 1 eV in r²SCAN, on three oxides and TiCoSb, whose gaps reach 2.2 eV, it fell short of all 14 measured coefficients, typically by a third."}, "notes": ["BoltzTraP2 interpolated the bands from 642 k-points that symmetry leaves distinct, and misses further points near the edges by about 2 meV.", "Each mass is that of one parabolic band with as many electrons and the same conductivity or Seebeck coefficient.", "The values without an axis are for grains of all orientations side by side. In so low a symmetry the axes are the conductivity's principal ones, which are found anew at each doping and temperature.", "While one sign of carrier conducts, the coefficient depends on how the relaxation time changes with energy, and not on its length. The second set of values has scattering in proportion to the density of states, which in doped crystals missed measurements by more, nearly always falling short, and sometimes had the wrong sign.", "Doping only moves the Fermi level in the static crystal's bands, which is crude at 10²¹ per cm³. Phonon drag and polarons are left out, and whether the crystal can be so doped or so heated isn't calculated.", "The remaining notes are on the crystal's structure and ground state.", "r²SCAN+rVV10 puts Cu's and Ag's filled d levels too high, so such a compound's gap is typically 0.6 to 1.1 eV too narrow, and can close."], "values": {"net_doping_per_cm3": [1e+18, 1e+19, 1e+20, 1e+21], "seebeck_coefficient_microvolt_per_K": {"300 K": [-466, -282, -155, -63], "600 K": [-634, -438, -256, -109], "900 K": [-707, -509, -316, -141]}, "seebeck_coefficient_with_scattering_by_density_of_states_microvolt_per_K": {"300 K": [-354, -166, -35, -9], "600 K": [-488, -293, -120, -27], "900 K": [-577, -380, -192, -55]}, "seebeck_coefficient_by_axis_microvolt_per_K": {"best conducting": {"300 K": [-459, -274, -145, -61], "600 K": [-618, -422, -244, -108], "900 K": [-703, -505, -314, -141]}, "second": {"300 K": [-469, -285, -158, -54], "600 K": [-636, -440, -255, -96], "900 K": [-697, -499, -304, -129]}, "third": {"300 K": [-485, -302, -182, -81], "600 K": [-671, -475, -291, -130], "900 K": [-737, -539, -344, -160]}}, "conductivity_over_relaxation_time_1e18_per_ohm_m_s": {"300 K": [0.057, 0.56, 5.0, 34], "600 K": [0.043, 0.43, 4.0, 30], "900 K": [0.032, 0.32, 3.1, 25]}, "conductivity_over_relaxation_time_by_axis_1e18_per_ohm_m_s": {"best conducting": {"300 K": [0.084, 0.82, 7.0, 44], "600 K": [0.057, 0.56, 5.2, 38], "900 K": [0.041, 0.41, 3.9, 31]}, "second": {"300 K": [0.066, 0.65, 5.9, 38], "600 K": [0.051, 0.51, 4.8, 32], "900 K": [0.038, 0.38, 3.6, 27]}, "third": {"300 K": [0.022, 0.21, 2.1, 21], "600 K": [0.021, 0.21, 2.1, 19], "900 K": [0.019, 0.19, 1.8, 17]}}, "fermi_level_above_the_conduction_band_bottom_eV": {"300 K": [-0.06, 0.0, 0.09, 0.23], "600 K": [-0.22, -0.1, 0.03, 0.2], "900 K": [-0.41, -0.23, -0.05, 0.17]}, "conductivity_mass_in_electron_masses": {"300 K": [0.49, 0.5, 0.56, 0.82], "600 K": [0.66, 0.66, 0.7, 0.95], "900 K": [0.87, 0.87, 0.9, 1.1]}, "seebeck_mass_in_electron_masses": {"300 K": [0.81, 0.88, 1.4, 2.1], "600 K": [1.5, 1.5, 1.7, 2.0], "900 K": [1.7, 1.7, 1.8, 1.9]}, "highest_power_factor_over_relaxation_time_1e10_W_per_m_K2_s": {"300 K": 15, "600 K": 38, "900 K": 52}, "doping_at_that_power_factor_per_cm3": {"300 K": 4e+20, "600 K": 5e+20, "900 K": 7e+20}, "seebeck_coefficient_at_that_power_factor_microvolt_per_K": {"300 K": -98, "600 K": -145, "900 K": -171}, "with_a_coefficient_of_at_least_100_microvolt_per_K": {"highest_power_factor_over_relaxation_time_1e10_W_per_m_K2_s": {"300 K": 15}, "doping_at_that_power_factor_per_cm3": {"300 K": 4e+20}, "seebeck_coefficient_at_that_power_factor_microvolt_per_K": {"300 K": -101}}, "gap_of_these_bands_eV": 2.13}, "structure": {"cell": {"a": 5.795, "b": 5.79, "c": 6.183, "alpha": 90.95, "beta": 91.35, "gamma": 99.41}, "sites": [["Ag", "1a", 0, 0, 0], ["Ag", "1a", -0.0169, 1.0108, 0.4965], ["As", "1a", 0.3582, 0.618, 0.8109], ["P", "1a", 0.5884, 0.3524, 0.3123], ["Se", "1a", 0.2408, 0.4038, 0.1378], ["Se", "1a", 0.3958, 0.2453, 0.6279], ["Se", "1a", 0.6195, 0.9776, 0.2375], ["Se", "1a", 0.9596, 0.6384, 0.7433]], "relaxed_in": "r²SCAN+rVV10", "starting_structure": "a calculated one from the Alexandria database"}, "ground_state": {"method": "r²SCAN+rVV10", "program": "dft", "energy_above_hull_meV_per_atom": 87, "magnetic_order": "none"}, "notes_on_the_results": {"notes": ["The bands are r²SCAN's, corrected by a fit to HSE06's own levels at 44 k-points. Near the edges the fit misses a point that is left out of it by about 5 meV, on average.", "The bands have a gap of 2.13 eV, against a gap of 1.62 eV in r²SCAN with spin–orbit coupling.", "Within 0.3 eV of their bottom, the conduction bands have minima at a point near k = (−0.53, 0.24, 0.32) (2 valleys, in one spin–orbit branch), at a point near k = (−0.53, 0.22, 0.32) (2 valleys, in one spin–orbit branch, 0.07 eV higher), at the zone-boundary point k = (0.5, −0.5, 0) (one valley, 0.08 eV higher) and at a point near k = (0.01, 0.04, −0.23) (2 valleys, 0.10 eV higher). Here k is in the reciprocal axes of the conventional cell. Valleys with a barrier of under 15 meV between them count as one. Where the coupling parts the spins, a valley that is named for a point may lie beside it.", "The highest power factor is sought among the dopings of 10¹⁷ to 10²¹ per cm³ that give the coefficient the carriers' own sign, and leave the Fermi level within 0.5 eV of the gap. At 300 K its coefficient is under 100 μV/K in size, so the carriers' own conduction of heat would leave a poor thermoelectric."]}, "run_times": {"this_property": ["r²SCAN single point (8 atoms, 48 k-points): 15 s on 4 vCPUs (AMD EPYC).", "r²SCAN single point (8 atoms, 200 k-points): 14 s on 16 vCPUs (AMD EPYC).", "r²SCAN single point with band energies (8 atoms, 48 k-points, bands at 190 k-points): 21 s on 16 vCPUs (AMD EPYC).", "r²SCAN single point with band energies, 2 runs (8 atoms, 48 k-points): 18 s (bands at 45 k-points) and 39 s (bands at 93 k-points) on 4 vCPUs (AMD EPYC).", "r²SCAN+SOC single point with band energies, 10 runs (8 atoms, 48 k-points): from 22 s to 76 s (both of those: bands at 103 k-points) on 16 vCPUs, summing to 7.7 min.", "Gaussian-process model of a hybrid's correction to the bands, 3 runs: 3 to 6 s each on 4 vCPUs (AMD EPYC), summing to 14 s.", "HSE06+SOC single point with band energies, 2 runs (8 atoms, 3×3×3 k-mesh, light settings): 4.1 min (bands at 18 k-points) and 5.7 min (bands at 12 k-points) on 16 vCPUs (Intel Xeon).", "BoltzTraP2, band interpolation and Boltzmann transport (8 atoms, 16 bands, 642 irreducible k-points): 17 s on 4 vCPUs (AMD EPYC).", "BoltzTraP2, band interpolation and search for valleys (8 atoms, 16 bands, 642 irreducible k-points): 11 s on 4 vCPUs (AMD EPYC).", "Together these used 5.0 vCPU-hours."]}}